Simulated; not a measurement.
{"formula": "Ca3Au9Sn2", "space_group": "Immm", "property": "Mössbauer parameters", "of": {"nucleus": "197Au"}, "method": {"name": "r²SCAN", "program": "dft", "known_error": "Those of linear gold(I) were 11 to 38% too small, and those of square-planar gold(III) up to 1.9 mm/s off, most of all where the measured one is near zero."}, "notes": ["Spin–orbit coupling is left out, which can move the gradients at and beside Au and Sn. In our tests it moved some heavy elements' by next to nothing, and Bi's in Bi₂Se₃ by over half.", "The line was fitted to shifts from −1.47 to +2.45 mm/s, so one outside that range may be further off."], "caution": "Some of these results are doubtful; see the notes after them.", "values": {"sites": {"Au1": {"isomer_shift_mm_per_s": null, "quadrupole_splitting_mm_per_s": 0.46, "Vzz_1e21_V_per_m2": 3.96, "asymmetry": 0.8, "Vzz_axis": "along a"}, "Au2": {"isomer_shift_mm_per_s": null, "quadrupole_splitting_mm_per_s": 0.94, "Vzz_1e21_V_per_m2": 8.83, "asymmetry": 0.07, "Vzz_axis": "at 61° to its shortest bond (to Au)"}, "Au3": {"isomer_shift_mm_per_s": null, "quadrupole_splitting_mm_per_s": -2.31, "Vzz_1e21_V_per_m2": -21.7, "asymmetry": 0.14, "Vzz_axis": "towards a neighbouring Au"}}}, "structure": {"cell": {"a": 4.322, "b": 10.451, "c": 13.494}, "sites": [["Ca", "2a", 0, 0, 0], ["Ca", "4i", 0, 0, 0.2891], ["Au", "2d", 0.5, 0, 0.5], ["Au", "8l", 0, 0.2973, 0.1464], ["Au", "8l", 0, 0.3721, 0.3485], ["Sn", "4h", 0, 0.1886, 0.5]], "relaxed_in": "r²SCAN", "starting_structure": "a calculated one from the Alexandria database"}, "ground_state": {"method": "r²SCAN", "program": "dft", "energy_above_hull_meV_per_atom": 40, "magnetic_order": "none"}, "notes_on_the_results": {"notes": ["The parameters are for atoms at rest. Velocities are for the γ ray of 77.3 keV. The splitting has the sign of eQVzz, for the ground level's tabulated quadrupole moment Q of +547 mb (Stone, IAEA, INDC(NDS)-0833, 2021). A site's number counts its element's sites in the structure's order.", "At Au1 the isomer shift comes out as +1.79 mm/s.", "At Au1, a coarser mesh of k-points changes the quadrupole splitting by 0.10 mm/s.", "At Au2 the isomer shift comes out as +3.05 mm/s.", "At Au2, a coarser mesh of k-points changes the quadrupole splitting by 0.05 mm/s.", "At Au3 the isomer shift comes out as +3.46 mm/s.", "By Löwdin's projections in the DFT code, Au1's d orbitals hold 9.68 electrons, and dxy + dx²−y² − (dxz + dyz)/2 − dz² is +0.03, with z along the axis of Vzz; Au2's d orbitals hold 9.74 electrons, and dxy + dx²−y² − (dxz + dyz)/2 − dz² is −0.02, with z along the axis of Vzz; Au3's d orbitals hold 9.71 electrons, and dxy + dx²−y² − (dxz + dyz)/2 − dz² is +0.02, with z along the axis of Vzz. These counts move charge from anions to cations, so they compare only between sites with like neighbours, and to about 0.03 electron. A positive imbalance makes Vzz more positive, but uneven p orbitals, which aren't counted, often outweigh it.", "The isomer shift is against a source in Pt, from the density at the nucleus by a straight line that is fitted to the measured shifts of 12 sites. It misses those by nearly a fifth of their range, so the shift isn't given as a value."]}, "run_times": {"this_property": ["r²SCAN single point with electric field gradients (14 atoms, 648 k-points): 2.8 min on 4 vCPUs (Intel Xeon).", "r²SCAN single point with electric field gradients on a coarser k-mesh as a check (14 atoms, 288 k-points): 52 s on 4 vCPUs (Intel Xeon).", "r²SCAN single point (14 atoms, 288 k-points): 18 s on 16 vCPUs (AMD EPYC).", "Together these used 19 vCPU-minutes."]}}